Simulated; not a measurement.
{"step": "Ir(CH2CHCH2)3* → Ir(CH2CHCH2)2(CH2CCH2)* + H*", "covered_by": "CH2CHCH2*, 3 in the cell, or 1.9 a nm²", "face": "Ir(111)", "about": "Part of a network of reactions for the thermal atomic layer deposition of Ir on itself. The slab was cut from the crystal at rev-vdW-DF2's lattice (a = 3.859 Å), and is 11.1 Å thick, with its lowest 67% of atoms held. In rev-vdW-DF2's tests of this slab with Cl, CO and an adatom, a finer k-mesh than the energies' moved an energy of adsorption by up to 0.02 eV (1.0%), a wider cell (where the site was the same) by 0.05 eV (2.3%), and more held layers by 0.06 eV (2.9%), where the percentages are of those energies' mean size.", "method": "Plane-wave PAW DFT in our DFT code. rev-vdW-DF2 made the structures and vibrations, from starts that learned potentials proposed, and r²SCAN+rVV10, optB88-vdW and RPBE are single points on those structures. optB88-vdW is close kin to rev-vdW-DF2, so their agreement shows little. RPBE has no dispersion, so it binds large fragments too weakly, to the slab and to each other. A star marks what is adsorbed. Energies are electronic, with no zero-point energy unless they say so. PET-MAD ran with D3 dispersion. The slab is Ir150, with its lowest 100 atoms held, in a cell of 1.61 nm² by 30 Å, with a dipole correction. Its k-mesh is 2×2 shifted for structures and 3×3 shifted for energies, which are extrapolated from a Gaussian smearing of 0.2 eV. Each energy had a search for lower electronic states. rev-vdW-DF2's also tested for a magnet, and the other methods have spin only where it found one. In a bond or a structure the slab's atoms are marked (s) and the layer's (l), and z is from the slab's highest atom under the layer alone. Atoms count as bonded within 1.22 times the sum of their covalent radii plus 0.1 Å, and hollows of different stacking aren't told apart. Wavenumbers are with the slab held still, so by the reduced mass the stretch of a bond to one of its atoms is too low, by up to about half where that atom is much the lighter. The layer is held still too, so the stretch of a heavy atom's bond to one of its light atoms can be several times too low. The layer's copies are spectators, and whatever the equation names is added to them. Every structure has that same count, which stay whole on the slab but are arranged anew, and its energy is taken against the layer alone, as its own search arranged it, which needn't be the lowest way. What is added can squeeze the spectators into the rest of a small cell, which can cost more than on a wide face at this coverage. Only a metal atom that is added, bare or in a complex, may bond to spectators, and not if one of its ligands is their like. Any other bond to one counts as another species, and so as another step. Whether such a layer would form, or last at a process's temperature, isn't tested here. Each reactant and product is at its lowest found, in a cell of its own with the whole layer. But Ir(CH2CHCH2)3* was sought by landing the free molecule, so a lower form may lie behind a barrier. A path may pass through such a form, and the values still count from the given one.", "the_layer_alone_in_rev-vdW-DF2": {"copies_by_their_bonds": {"C to 1 Ir (×3)": 3}}, "search": "The learned potential PET-MAD began 18 scans and 40 guesses with the bonds half made, tried tops in 112 further arrangements of the spectators, and refined the lowest. DFT tried 2 of its lowest paths, and a lower one may exist. Moves between sites, of the spectators too, are taken to be faster than the step.", "known_errors": ["Against 15 barriers of small molecules on Ru, Rh, Ir and NiAl, derived from measurements (three are those of functionals that match molecular beams, one of them RPBE), the mean absolute error was 0.41 eV (46% of the mean size) in rev-vdW-DF2, 0.50 (55%) in r²SCAN+rVV10, 0.35 (39%) in optB88-vdW and 0.16 (18%) in RPBE. On average rev-vdW-DF2 put the 7 from the gas 0.56 eV (77%) too low, the 5 splittings on the surface 0.29 eV (31%) too low and the 3 recombinations 0.28 eV (22%) too high. In rev-vdW-DF2, 29 differences between them of over 0.2 eV (0.87 on average) were 58% off, and 86% had the right sign. So rev-vdW-DF2 missed our pass mark (0.2 eV and 25%, with differences under 50% off and 85% right in sign). RPBE met it. Trends between faces are barely tested. No measured case had a halogen, a precursor or a large ligand, or was on Mo or a silicide.", "In all 26 whole reactions that were checked against tabulated enthalpies (of metal halides, carbonyls and RuO₄), all four methods put the way from the gaseous precursor to the film too far uphill, by a mean 1.6 to 1.9 eV a molecule (47% to 57% of the mean size). Their spread doesn't show this error, and how it's shared among the steps is unknown.", "That check is of clean faces. Among spectators only two values were checked, water's binding among O on Ru and CO's barrier to burning among O on Rh (with 0.44 of a layer, against the measured 0.5), and the mean absolute error was 0.18 eV (20% of the mean size) in rev-vdW-DF2, 0.33 (37%) in r²SCAN+rVV10, 0.18 (21%) in optB88-vdW and 0.27 (30%) in RPBE. These are too few for a pass.", "A lower arrangement may exist. A fragment that is no step's reactant has seldom had such a start.", "Of 161 random states and tops on covered faces, a search twice as long from another seed found one lower by over 0.1 eV for 29 (18%), by 1.12 eV at most, and only a higher one for 25. It found one for 1 of the 2 that had none.", "In 14 random cases with no spin in the narrower cells, VASP's r²SCAN+rVV10 gave the saddles' heights over their two ends within 0.008 eV of this program's on average (1.0% of their mean size), and 0.04 eV at worst."], "outcome": "The top is a saddle that was converged on DFT's forces, with a negative curvature along its mode. DFT relaxations from its two sides gave the structures before and after it. Those could stop at 0.05 eV/Å, so either may be a shelf and no true minimum.", "top_above_the_reactants_eV": {"covered": {"rev-vdW-DF2": 0.37, "r²SCAN+rVV10": 0.31, "optB88-vdW": 0.5, "RPBE": 0.47, "range": "0.19 eV, 46% of their mean size (0.19 eV without RPBE)"}, "clean": {"rev-vdW-DF2": 0.48, "r²SCAN+rVV10": 0.42, "optB88-vdW": 0.5, "RPBE": 0.49}}, "top_above_the_free_molecule_eV": {"covered": {"rev-vdW-DF2": -0.68, "r²SCAN+rVV10": -1.1, "optB88-vdW": -0.66, "RPBE": 1.78, "range": "2.88 eV, 273% of their mean size (0.44 eV without RPBE)", "signs": "differ, but only by RPBE's"}, "clean": {"rev-vdW-DF2": -1.0, "r²SCAN+rVV10": -1.38, "optB88-vdW": -1.03, "RPBE": 0.55}}, "rise_of_the_top_from_the_clean_face_eV": {"rev-vdW-DF2": 0.32, "r²SCAN+rVV10": 0.28, "optB88-vdW": 0.38, "RPBE": 1.23, "range": "0.95 eV, 172% of their mean size (0.10 eV without RPBE)", "signs": "agree"}, "rates": {"about": "By transition-state theory, at kT/h over the highest in free energy of the top and the two sides, with no tunnelling, diffusion or count of equivalent paths. Where two fragments meet, a constant is per site, and is to be multiplied by both coverages. The adsorbate's atoms vibrate harmonically on a rigid slab, with imaginary modes and those under 50 cm⁻¹ raised to that, which understates the entropy of what is loosely bound. They leave out the layer's own vibrations and the entropy of its arrangements. The products apart have no energy here, so no rise to them is counted.", "°C": [200, 300, 400], "forward": {"rev-vdW-DF2_zero_point_change_to_the_top_eV": -0.08, "rev-vdW-DF2_prefactor_over_the_top_at_300_°C_per_s": "1.8e+12", "log10_rate_constant_per_s": {"rev-vdW-DF2": [9.1, 9.7, 10.1], "r²SCAN+rVV10": [9.8, 10.3, 10.6], "optB88-vdW": [7.7, 8.5, 9.1], "RPBE": [8.1, 8.8, 9.4], "range": [2.1, 1.8, 1.5], "range_without_RPBE": [2.1, 1.8, 1.5]}}, "from_the_gas": {"about": "Of an ideal gas that is trapped at every collision, and then either leaves or takes this step, on 15 sites a nm². It assumes a free way to where the path begins, which may be a ready hole in the layer, so the real chance may be orders of magnitude lower.", "collisions_per_site_and_s_at_10_Pa": [4500.0, 4100.0, 3800.0], "log10_chance_per_collision_if_the_way_in_is_free": {"rev-vdW-DF2": [0.0, -0.1, -0.6], "r²SCAN+rVV10": [0.0, 0.0, 0.0], "optB88-vdW": [0.0, -0.2, -0.7], "RPBE": [-24.2, -21.1, -18.8], "range": [24.2, 21.1, 18.8], "range_without_RPBE": [0.0, 0.2, 0.7]}}}, "in_rev-vdW-DF2": {"apart": {"Ir(CH2CHCH2)3*": "C to 1 Ir (×2)"}, "along_the_path": {"before": {"eV_against_the_top_on_the_structures_mesh": -0.38, "parting_C21–H22_Å": 1.11, "bonded": "C to 1 Ir (×2)"}, "top": {"eV_against_the_top_on_the_structures_mesh": 0.0, "parting_C21–H22_Å": 1.25, "bonded": "C to 1 Ir (×3); H to 1 Ir"}, "after": {"eV_against_the_top_on_the_structures_mesh": -0.57, "parting_C21–H22_Å": 2.25, "bonded": "Ir to 1 Ir; C to 1 Ir (×3); H to 3 Ir"}}, "at_the_top": {"bonds_to_the_slab_Å": {"C7–Ir(s)": [2.12], "C21–Ir(s)": [2.25], "H22–Ir(s)": [1.75], "C23–Ir(s)": [2.07]}, "own_bonds_Å": {"Ir1–C2": 2.14, "Ir1–C5": 2.21, "C2–C5": 1.43, "C5–C7": 1.49, "Ir1–C10": 2.19, "Ir1–C13": 2.17, "C10–C13": 1.43, "Ir1–C15": 2.27, "C13–C15": 1.42, "Ir1–C18": 2.24, "Ir1–C21": 2.16, "C18–C21": 1.42, "C21–H22": 1.25, "Ir1–C23": 2.35, "C21–C23": 1.48, "Ir1–H24": 1.89, "C23–H24": 1.2}, "bader_charge_e": -0.04, "bader_charges_e": {"Ir1": 0.54, "C2": -0.1, "C5": -0.07, "C7": -0.11, "C10": -0.13, "C13": -0.07, "C15": -0.11, "C18": -0.08, "C21": -0.2, "C23": -0.17}, "work_function_eV": {"the_layer_alone": 4.51, "with_it": 3.8}, "wavenumbers_cm-1": "73i 50 57 81 113 135 146 188 223 239 276 284 300 325 327 334 364 393 415 456 499 525 539 572 631 651 668 753 777 800 822 880 884 904 912 928 932 942 948 977 985 1001 1010 1054 1067 1110 1149 1184 1190 1202 1254 1290 1338 1363 1382 1386 1441 1442 1459 1472 1623 2061 2846 2936 2954 2977 2995 3006 3027 3029 3045 3079 3088 3116 3127", "to_the_nearest_spectators_Å": ["H11–H(l) 2.17", "H6–H(l) 2.17", "H14–H(l) 2.37"], "structure_Å": "Ir1 0.00 0.00 2.99; C2 1.47 -1.07 4.10; H3 2.11 -0.40 4.68; H4 1.04 -1.88 4.70; C5 1.77 -1.30 2.72; H6 1.40 -2.24 2.28; C7 2.97 -0.72 2.05; H8 3.27 0.24 2.50; H9 3.81 -1.42 2.23; C10 -1.27 -1.75 3.31; H11 -1.75 -2.17 2.42; H12 -0.73 -2.48 3.93; C13 -1.88 -0.60 3.89; H14 -2.75 -0.16 3.39; C15 -1.21 0.15 4.90; H16 -1.63 1.11 5.19; H17 -0.60 -0.35 5.65; C18 1.17 1.88 3.36; H19 0.64 2.49 4.08; H20 2.24 1.73 3.56; C21 0.69 1.80 2.03; H22 1.32 0.95 1.36; C23 -0.78 1.91 1.86; H24 -1.33 0.85 1.96; H25 -1.26 2.61 2.56; Ir(s) 2.83 -0.52 -0.06; Ir(s) 1.46 1.92 -0.09; Ir(s) -1.30 1.92 -0.15; H(l) -2.01 -4.32 2.57; H(l) 2.76 -3.92 2.47; H(l) -4.44 1.02 2.23"}}, "notes": ["Ir(CH2CHCH2)3* is bound differently on the clean face (C to 1 Ir (×2)), so the two faces' values are of unlike states.", "In RPBE the reactant lies above the free molecule at this structure, so barriers and rates from that state mean little there."], "doubts": ["The barrier to getting through the layer from the gas has no estimate here, and may be what limits this step."], "run_times": ["a search for a fragment's layers with the learned potential PET-MAD (246 atoms): 9,008 s on 16 vCPUs (AMD EPYC).", "anneals by molecular dynamics, and relaxations with a learned potential, and not DFT (174 atoms): 111 s on one shared H100.", "relaxations with a learned potential, and not DFT (174 atoms): 2 s on one shared H100.", "rev-vdW-DF2 relaxation of a slab in our DFT code, 4 runs (174 atoms): 486 to 1,056 s each on 16 vCPUs (AMD EPYC, Intel Xeon).", "a run of our DFT code that needed more memory, 2 runs (174 to 199 atoms): 350 s each on 16 vCPUs (AMD EPYC).", "rev-vdW-DF2 single point on a slab in our DFT code, with a search for lower electronic states, 2 runs (174 to 199 atoms): 825 to 1,125 s each on 32 vCPUs (AMD EPYC).", "a search for a fragment's poses with the learned potential PET-MAD (175 atoms): 2,022 s on 16 vCPUs (AMD EPYC).", "a search for a step's saddles with the learned potential PET-MAD, 2 runs (175 to 199 atoms): 2,559 to 3,866 s each on 16 vCPUs (AMD EPYC, Intel Xeon).", "a search for a fragment's poses among spectators with the learned potential PET-MAD (199 atoms): 1,055 s on 16 vCPUs (Intel Xeon).", "rev-vdW-DF2 search for a saddle and its ends in our DFT code, with the learned potential PET-MAD choosing the steps (199 atoms): 2,719 s on 16 vCPUs (AMD EPYC).", "r²SCAN+rVV10 single point on a slab in our DFT code, with a search for lower electronic states, 2 runs (174 to 199 atoms): 1,232 to 2,992 s each on 16 vCPUs (Intel Xeon).", "optB88-vdW single point on a slab in our DFT code, with a search for lower electronic states, 2 runs (174 to 199 atoms): 269 to 328 s each on 16 vCPUs (AMD EPYC).", "RPBE single point on a slab in our DFT code, with a search for lower electronic states, 2 runs (174 to 199 atoms): 247 to 337 s each on 16 vCPUs (AMD EPYC, Intel Xeon).", "rev-vdW-DF2 single point on a slab in our DFT code, with a search for lower electronic states (174 atoms): 156 s on 16 vCPUs (AMD EPYC).", "rev-vdW-DF2 force constants of an adsorbate by finite differences in our DFT code, 5 runs (199 atoms): 1,624 to 2,679 s each on 16 vCPUs (AMD EPYC)."]}